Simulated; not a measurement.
{"material": "amorphous Ta₅₀Hf₂₄La₂₀W₆ oxide", "family": "optical oxide films and glasses", "design": {"base": "Ta", "second": "Hf", "second_percent": 24, "third": "La", "third_percent": 20, "fourth": "W", "fourth_percent": 6}, "nominal_atomic_percent": {"Hf": 7.48, "La": 6.23, "O": 68.85, "Ta": 15.58, "W": 1.87}, "method": "One cell of this glass, which learned potentials quenched from the melt and DFT then relaxed. One cell's values scatter about the glass's. Springs kept the hot anions from pairing. So fast a quench leaves more disorder than a real glass has, and the composition may really crystallise or unmix. VASP then calculated the cells in r²SCAN+rVV10 at one k-point, without spin. A cell counts as relaxed if no force is over 0.15 eV/Å. A learned potential proposes how the ions follow a strain or a field, and directions in which it slides are pinned. That can leave one cell's modulus a fifth too high. The moduli are Voigt's averages, an upper bound. Neighbours are counted within 1.32 times the cation's usual distance to its three nearest anions, and their means are over the cations. The mean bond length averages each kind of bond's median. The formation energy is from the elements' crystals and molecules, whose runs had their own cutoff and k-meshes, with no correction. The electrons' responses are plain r²SCAN's. The spectrum is of independent electrons on a finer mesh, with the empty bands raised by HSE06's shift. Tauc's line is fitted where α is 30,000 to 200,000 per cm, and no gap is given where it ends well below the cells' lowest transitions. The index is at 633 nm, from ε∞ in a finite field, with that spectrum's dispersion.", "check_against_measurements": {"summary": "Against measurements on dense films and bulk glasses of oxides and oxynitrides, this method's mean error, and its root-mean-square error in a change, were: density 1% low and 5% (45 cases); Young's modulus 18% low and 21% (29 cases); index 1% high and 3% (34 cases); dielectric constant κ 3% low and 37% (76 cases); Tauc gap 13% low and 23% (31 cases, and 1 with no value). Over amorphous materials of all sorts, they were 1% high and 2% for 50 bond lengths, and 1% high and 13% for 53 coordination numbers. No formation energy or thermal conductivity was compared.", "properties": {"density": {"bar": "met", "least_change_taken_as_resolved": "12%"}, "Young's modulus": {"bar": "missed, with an error in a change of 21% (23% among films), against a bar of 11% and 64% for predicting no change", "least_change_taken_as_resolved": "26%"}, "refractive index": {"bar": "missed, with an error in a change of 4.1% among films, against a bar of 3.5% and 19% for predicting no change", "least_change_taken_as_resolved": "7%"}, "dielectric constant κ": {"bar": "missed, with an error in a change of 37% (45% among films), against a bar of 15% and 90% for predicting no change", "least_change_taken_as_resolved": "57%"}, "Tauc gap": {"bar": "missed, with an error in a change of 23%, against a bar of 9% and 39% for predicting no change", "least_change_taken_as_resolved": "26%"}, "mean bond length": {"bar": "missed, with an error in a change of 2.7% among films, against a bar of 2% and 22% for predicting no change", "least_change_taken_as_resolved": "4%"}, "mean coordination number": {"bar": "missed, with an error in a change of 13% (15% among films), against a bar of 10% and 69% for predicting no change", "least_change_taken_as_resolved": "17%"}}}, "atoms_in_the_cell": {"Hf": 8, "La": 6, "O": 71, "Ta": 16, "W": 2}, "density_g_per_cm3": 7.372, "youngs_modulus_gpa": 97.515, "mean_coordination": 6.219, "mean_bond_length_angstrom": 2.131, "formation_energy_ev_per_atom": -3.258, "bulk_modulus_gpa": 73.62, "shear_modulus_gpa": 38.115, "failures": [], "structure_from_the_learned_potential": {"cubic_cell_side_angstrom": 11.51, "positions_angstrom": {"Hf": [[0.473, 9.189, 8.982], [0.789, 2.372, 1.623], [6.012, 3.961, 7.409], [8.814, 8.413, 7.279], [8.449, 8.835, 1.347], [7.144, 5.577, 1.636], [9.37, 3.63, 11.273], [9.196, 5.064, 7.318]], "La": [[9.655, 0.25, 10.835], [11.234, 10.034, 2.797], [11.15, 11.378, 6.42], [10.791, 5.862, 2.315], [5.738, 8.37, 3.682], [2.774, 9.61, 5.641]], "O": [[10.182, 1.561, 8.183], [8.087, 11.452, 9.104], [1.278, 9.128, 1.177], [5.307, 1.232, 2.536], [8.512, 0.5, 6.382], [4.385, 10.49, 3.976], [7.497, 9.856, 3.073], [8.665, 4.955, 2.885], [10.146, 9.638, 8.051], [5.281, 5.457, 0.771], [11.266, 7.342, 9.108], [4.225, 3.012, 7.233], [8.872, 5.634, 0.262], [4.96, 5.679, 7.53], [3.978, 1.846, 4.803], [1.695, 3.512, 5.483], [6.513, 5.977, 3.668], [8.079, 3.414, 7.597], [6.423, 3.223, 5.457], [6.318, 4.475, 9.478], [6.871, 8.3, 7.876], [6.29, 0.214, 5.268], [9.159, 8.212, 10.982], [0.09, 10.564, 10.35], [10.934, 2.338, 10.499], [1.307, 9.954, 7.474], [2.351, 9.412, 10.217], [7.343, 5.485, 6.262], [7.223, 3.629, 0.495], [0.436, 0.437, 1.12], [8.306, 2.411, 10.015], [9.361, 10.557, 1.191], [9.853, 11.181, 4.287], [10.978, 1.894, 5.462], [6.892, 7.534, 1.523], [3.868, 8.589, 8.389], [3.228, 10.954, 1.237], [1.707, 7.395, 6.21], [4.857, 8.141, 5.871], [6.254, 1.944, 8.525], [5.135, 7.044, 9.88], [0.826, 7.674, 3.355], [4.616, 3.239, 10.758], [5.185, 9.818, 10.667], [8.112, 9.323, 5.64], [11.451, 5.6, 4.573], [11.424, 9.251, 5.174], [0.944, 4.406, 9.663], [2.314, 0.87, 10.516], [2.251, 0.469, 6.187], [2.334, 1.828, 2.657], [2.069, 3.478, 0.49], [8.736, 6.683, 8.582], [2.945, 5.641, 10.535], [11.495, 6.325, 11.355], [6.642, 3.39, 3.031], [1.827, 5.947, 1.503], [10.006, 7.003, 6.36], [9.318, 4.225, 5.269], [1.43, 2.28, 7.958], [3.626, 7.913, 0.492], [11.408, 3.324, 3.165], [7.737, 1.142, 3.426], [1.826, 10.819, 3.69], [3.505, 8.012, 3.294], [11.015, 4.134, 7.168], [6.546, 1.145, 0.166], [11.212, 4.071, 0.724], [9.074, 2.02, 1.16], [9.78, 8.007, 2.421], [9.869, 4.623, 9.468]], "Ta": [[5.772, 1.712, 4.33], [0.177, 7.385, 5.302], [8.059, 10.942, 4.6], [4.797, 5.17, 10.577], [1.737, 11.023, 11.428], [8.242, 1.375, 7.997], [11.319, 3.608, 5.041], [9.859, 6.676, 10.19], [2.726, 2.236, 6.396], [7.264, 1.975, 1.765], [7.561, 4.609, 4.508], [5.226, 7.537, 7.576], [2.249, 7.749, 1.99], [3.33, 0.176, 2.936], [6.342, 2.511, 10.338], [11.437, 3.005, 8.737]], "W": [[4.058, 8.594, 10.357], [1.364, 4.99, 11.319]]}}, "structure_relaxed_by_dft": {"cubic_cell_side_angstrom": 11.448, "positions_angstrom": {"Hf": [[0.494, 9.141, 8.957], [0.905, 2.292, 1.304], [6.045, 3.924, 7.376], [8.828, 8.37, 7.25], [8.323, 8.768, 1.308], [7.042, 5.524, 1.551], [9.326, 3.563, 11.211], [9.183, 5.009, 7.239]], "La": [[9.548, 0.205, 10.762], [11.08, 9.935, 2.832], [11.118, 11.319, 6.39], [10.736, 5.808, 2.252], [5.712, 8.26, 3.693], [2.859, 9.513, 5.686]], "O": [[10.143, 1.493, 8.172], [7.972, 11.34, 9.065], [1.208, 9.148, 1.152], [5.277, 1.164, 2.502], [8.492, 0.4, 6.37], [4.404, 10.402, 3.994], [7.414, 9.765, 3.069], [8.585, 4.859, 2.791], [10.126, 9.636, 8.033], [5.315, 5.431, 0.472], [11.177, 7.309, 8.995], [4.229, 3.057, 7.085], [8.789, 5.57, 0.218], [4.941, 5.632, 7.97], [3.918, 1.763, 4.698], [1.682, 3.436, 5.368], [6.442, 5.9, 3.595], [8.083, 3.338, 7.501], [6.399, 3.161, 5.428], [6.519, 4.425, 9.458], [6.903, 8.346, 7.904], [6.25, 0.195, 5.327], [9.053, 8.166, 10.876], [0.126, 10.603, 10.262], [10.888, 2.286, 10.49], [1.344, 9.878, 7.457], [2.382, 9.509, 10.195], [7.225, 5.414, 6.245], [7.13, 3.55, 0.501], [0.265, 0.303, 1.257], [8.266, 2.358, 9.943], [9.205, 10.495, 1.184], [9.768, 11.112, 4.282], [10.823, 1.867, 5.412], [6.772, 7.482, 1.497], [3.958, 8.718, 8.381], [3.216, 10.826, 1.264], [1.717, 7.335, 6.182], [4.884, 7.959, 5.935], [6.226, 1.948, 8.42], [5.241, 7.249, 9.92], [0.767, 7.672, 3.342], [4.525, 3.314, 10.372], [5.217, 9.979, 10.714], [8.055, 9.181, 5.598], [11.395, 5.527, 4.506], [11.233, 9.15, 5.223], [1.013, 4.34, 9.598], [1.987, 1.249, 11.112], [2.298, 0.429, 6.167], [2.305, 1.756, 2.55], [2.237, 3.7, 0.551], [8.67, 6.61, 8.501], [2.942, 5.836, 10.36], [11.419, 6.347, 11.257], [6.572, 3.311, 3.023], [1.824, 6.057, 1.471], [9.944, 6.897, 6.316], [9.26, 4.206, 5.193], [1.449, 2.235, 7.914], [3.655, 8.034, 0.582], [11.413, 3.218, 3.018], [7.663, 1.088, 3.434], [1.818, 10.682, 3.711], [3.448, 7.934, 3.401], [10.978, 4.059, 7.106], [6.458, 1.127, 0.118], [11.228, 4.069, 0.638], [9.001, 1.972, 1.138], [9.662, 7.912, 2.356], [9.857, 4.556, 9.398]], "Ta": [[5.747, 1.662, 4.316], [0.179, 7.31, 5.269], [7.981, 10.848, 4.612], [4.81, 5.243, 10.182], [1.618, 10.974, 0.077], [8.203, 1.324, 7.956], [11.256, 3.526, 4.854], [9.781, 6.621, 10.114], [2.717, 2.217, 6.337], [7.183, 1.903, 1.735], [7.5, 4.54, 4.432], [5.275, 7.543, 7.692], [2.248, 7.807, 2.016], [3.301, 0.155, 2.965], [6.281, 2.526, 10.255], [11.384, 2.982, 8.69]], "W": [[4.114, 8.728, 10.391], [1.439, 5.079, 11.202]]}}, "run_times": ["melt and quench on the learned potential PET-MAD-S 1.6 (with VASP's single points, to correct its pressure), 6 runs (99 to 103 atoms): 8,331 to 12,236 s each on 4 vCPUs (AMD EPYC, Intel Xeon).", "r²SCAN+rVV10 relaxation in VASP, 6 runs (99 to 103 atoms): 884 to 3,566 s each on 16 vCPUs (AMD EPYC, Intel Xeon).", "r²SCAN response to a field in VASP, 4 runs (99 to 103 atoms): 3,490 to 5,234 s each on 16 vCPUs (AMD EPYC).", "r²SCAN+rVV10 force constants in VASP, 4 runs (99 to 103 atoms): 1,053 to 2,191 s each on 16 vCPUs (AMD EPYC).", "r²SCAN+rVV10 elastic constants in VASP, 6 runs (99 to 103 atoms): 1,412 to 3,315 s each on 16 vCPUs (AMD EPYC).", "HSE06 levels in VASP, 4 runs (99 to 103 atoms): 415 to 577 s each on 16 vCPUs (AMD EPYC, Intel Xeon).", "r²SCAN optical spectrum in VASP, 4 runs (99 to 103 atoms): 941 to 1,799 s each on 16 vCPUs (AMD EPYC, Intel Xeon)."]}